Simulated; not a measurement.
{"formula": "Mn2FeNbO6", "space_group": "R3", "property": "surface energy and band edges", "of": {"face": "(1 0 -1 1)", "terminations": ["half a plane of Fe, with O at 0.50 Å beneath it as cut", "half a plane of Fe, with O at 0.63 Å beneath it as cut"]}, "method": {"name": "r²SCAN+U (U = 1.7 eV on Mn and 2.5 eV on Fe) on a slab, with HSE06 for the band edges that are marked so", "program": "dft"}, "notes": ["The cut leaves half of one plane on each side, and a face that ends in a whole plane can have very different values.", "The cut breaks 11.6 Fe–O (1.94 to 2.18 Å) and 11.6 Mn–O (2.09 to 2.33 Å) bonds per nm², for the two new faces together.", "The slab's two sides differ, so its energy and stress are their means, and any pair of numbers is in the order of the terminations.", "With a U, the d or f electrons at a face may have several states, and no other was sought.", "The slab is bare and stoichiometric. A learned potential (PET-OMat) chose its cut and starting positions, from which r²SCAN+U relaxed it, with its middle held.", "The remaining notes are on the crystal's structure and ground state.", "A non-collinear magnetic order, of which none was calculated, may be lower.", "In our tests on oxides, the gap in r²SCAN with a U missed measured ones by 0.5 eV on average, and was about as often too wide as too narrow.", "r²SCAN+U can choose the wrong magnetic order, or give one to a crystal that really has none."], "caution": "Some of these results are doubtful; see the notes after them.", "values": {"mean_surface_energy_J_per_m2": null, "ionisation_energy_eV": null, "electron_affinity_eV": null}, "structure": {"cell": {"a": 5.263, "c": 13.979}, "sites": [["Mn", "3a", 0, 0, 0], ["Mn", "3a", 0, 0, 0.4939], ["Fe", "3a", 0, 0, 0.719], ["Nb", "3a", 0, 0, 0.2156], ["O", "9b", 0.0491, 0.3416, 0.2804], ["O", "9b", 0.0529, 0.7011, 0.7816]], "relaxed_in": "r²SCAN+U (U = 1.7 eV on Mn and 2.5 eV on Fe)", "starting_structure": "a calculated one from the Materials Project", "slab": {"atoms": 100, "thickness_A": 21.7, "surface_cell": {"a": 5.26, "b": 9.8, "gamma": 90.0}}}, "ground_state": {"method": "r²SCAN+U", "program": "dft", "energy_above_hull_meV_per_atom": 36, "magnetic_order": "antiferromagnetic"}, "notes_on_the_results": {"notes": ["The slab, or the cell that it's set against, may not have kept the crystal's state of spins and orbitals, since the slab has under a quarter of that cell's gap. So its figures are unreliable, and none is given as a value."], "on_the_method": {"known_error": "None applies, since it gives no value."}}, "run_times": {"this_property": ["The learned potential PET-OMat, first guess at the structure, which DFT may not use (20 atoms): 13 s on 4 vCPUs (Intel Xeon).", "The learned potential PET-OMat, screening and relaxations of candidate slabs, 5 runs: from 62 s (at most 96 atoms, 1 face) to 8.0 min (at most 200 atoms, 7 faces) on 16 vCPUs (AMD EPYC), summing to 16 min.", "r²SCAN+U single point, 20 runs (spin-polarised): from 19 s (20 atoms, 72 k-points) to 31 min (100 atoms, 66 k-points, cell with vacuum) on 16 vCPUs (AMD EPYC), summing to 2.3 h.", "r²SCAN+U single point, 3 runs (120 atoms, spin-polarised, cell with vacuum): from 13 min (44 k-points) to 1.7 h (66 k-points) on 32 vCPUs, summing to 2.2 h.", "r²SCAN+U single point, 2 runs (20 atoms, spin-polarised): 33 s (56 k-points) and 41 s (72 k-points) on 4 vCPUs (AMD EPYC).", "r²SCAN+U relaxation in a fixed cell, 4 runs (spin-polarised, cell with vacuum): from 2.4 min (60 atoms, 8 k-points, 7 steps) to 13 min (100 atoms, 15 k-points, 9 steps) on 16 vCPUs (AMD EPYC), summing to 30 min.", "r²SCAN+U relaxation in a fixed cell (120 atoms, 28 k-points, spin-polarised, cell with vacuum, 7 steps): 10 min on 32 vCPUs (AMD EPYC).", "HSE06 single point with band energies (20 atoms, 32 k-points, bands at 4 k-points, spin-polarised): 68 s on 16 vCPUs (AMD EPYC).", "r²SCAN+U single point with band energies (20 atoms, 32 k-points, bands at 1 k-point, spin-polarised): 13 s on 4 vCPUs (AMD EPYC).", "r²SCAN+U single point with band energies (100 atoms, 18 k-points, bands at 22 k-points, spin-polarised, cell with vacuum): 6.6 min on 16 vCPUs (AMD EPYC).", "HSE06 single point, 2 runs (spin-polarised, cell with vacuum): 9.8 min (60 atoms, 8 k-points) and 19 min (80 atoms, 12 k-points) on 16 vCPUs (AMD EPYC).", "Together these used 134 vCPU-hours.", "These runs were for 5 cuts of its faces together."]}}